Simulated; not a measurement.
{"material": "Ba₀.₅Sr₀.₅TiO₃/SrSnO₃ on SrSnO₃(001)", "family": "junctions of perovskite oxides", "design": {"substrate": "SrSnO3", "face": "001", "first": "Ba0.5Sr0.5TiO3", "second": "SrSnO3"}, "junction": "Ba₀.₅Sr₀.₅TiO₃/SrSnO₃ on SrSnO₃(001)", "structure": "perovskite", "substrate": "SrSnO₃", "face": "(001)", "method": {"program": "dft", "version": "0.2.0 for most permittivities and relaxations of superlattices", "settings": "PAW at 520 eV. Each layer is relaxed in r²SCAN as a strained bulk crystal. Its band edges are those of a dielectric-dependent hybrid, which is PBE0 with its share of exact exchange set once to the inverse of the layer's electronic permittivity in r²SCAN. r²SCAN adds the shifts from a finer k-mesh and from spin–orbit coupling. The potentials at the atoms of an r²SCAN superlattice line up the two layers, whose middles are held while the interfaces relax, and the barriers are the mean of its two interfaces'."}, "check_against_measurements": {"summary": "The barrier for holes was compared with five measured junctions (Schafranek et al., 2011; Treske et al., 2015; Baniecki et al., 2017; Kim et al., 2019; Hoffmann et al., 2026), which are too few for a verdict. Two of the five are photoemission values that their authors think 0.3 and 0.4 eV too small, and two more junctions were left out since laboratories disagree. Its mean error was 0.58 eV in a value, more than the measured values' mean size of 0.34 eV, and 0.43 eV in a change between two junctions, which beats predicting no change (0.73 eV) only through one of the five. Two barriers calculated as 1.1 eV were measured as 0.16 and 0.30 eV, and one calculated as −0.54 eV as 0.15 eV. HSE06, which hadn't been chosen beforehand, did better on the same five, with 0.37 eV in a value and 0.16 eV in a change. The barrier for electrons did worse than predicting no change, with a mean error of 1.2 eV on six junctions, whose values were derived from valence offsets and gaps, or from tunnelling fits that their authors call underestimates (Kim et al., 2017 and 2019; Cho et al., 2021). Alloys and the gaps are unchecked.", "properties": {"barrier for holes": {"bar": "missed, with too few cases, an error in a change of 0.43 eV, against a bar of 0.35 and 0.73 for predicting no change, and an error in a value of 0.58 eV, against a bar of 0.17", "least_change_taken_as_resolved": "0.75 eV"}}, "failed": {"barrier for electrons": "an error in a change of 0.83 eV, against a bar of 0.13 and 0.27 for predicting no change"}}, "warnings": "An alloy is one small ordered cell, the interfaces are undoped, and the atoms don't vibrate. Whether a layer could be grown, or would relax its strain, separate or take another structure, is untested. Each bulk layer keeps a centre of inversion, so a ferroelectric is calculated unpolarised. The superlattice's free planes can polarise. In five junctions with a titanate, barring their moves in the plane changed the r²SCAN line-up by up to 0.05 eV. Relaxed in the DFT code's r²SCAN, eleven alloys' lattice constants lay from 0.1% below to 0.8% above the interpolated ones, so an alloy's strains can be out by that much. Two B cations in equal amounts are in rock-salt order, whose gap may be far from a random alloy's. The layers share an AO plane at one interface and a BO₂ plane at the other, and the barriers are the mean of the two. Those planes leave no charge even where the cations' valences differ, so any electron gas is left out.", "definitions": "The barrier for electrons is the second layer's conduction edge less the first's, and that for holes is the first's valence edge less the second's. Of the four methods, the last is the result, and the only one that the check against measurements speaks of. The substrate only sets the lattice in the plane. Strain is positive under tension, against a lattice that in an alloy is interpolated linearly between calculated ones.", "barriers_from_the_first_layer_into_the_second_eV": {"r²SCAN": {"electrons": 0.127, "holes": 0.436}, "HSE06": {"electrons": -0.142, "holes": 0.55}, "dielectric-dependent hybrid": {"electrons": 0.1, "holes": 1.032}, "that hybrid with spin–orbit coupling": {"electrons": 0.106, "holes": 1.037}}, "calculated_alignment": "straddling (type I)", "layers": [{"material": "Ba₀.₅Sr₀.₅TiO₃", "is_an_ordered_model_of_an_alloy": true, "strains_along_the_cell_vectors_in_the_plane_percent": [2.45, 2.45], "principal_strains_in_the_plane_percent": [2.45, 2.45], "strain_along_the_growth_percent": -1.54, "mean_bonds_A": {"Ti–O": 1.997}, "mean_B_O_B_angles_degrees": {"in the plane": 178.2, "across the plane": 179.9}, "electronic_permittivity_r2scan": 5.9, "share_of_exact_exchange": 0.169, "orbitals_of_the_edges_r2scan": {"valence": {"O 2p": 0.999}, "conduction": {"Ti 3d": 0.999}}, "gap_eV": {"r²SCAN": 2.067, "HSE06": 3.134, "dielectric-dependent hybrid": 3.145, "that hybrid with spin–orbit coupling": 3.138}, "structure_before_relaxing_A": {"symbols": ["O", "O", "O", "O", "O", "O", "O", "O", "O", "O", "O", "O", "Ti", "Ti", "Ti", "Ti", "Ba", "Sr", "Ba", "Sr"], "cell": [[5.723, 0.0, 0.0], [0.0, 5.723, 0.0], [0.0, 0.0, 7.785982]], "positions": [[1.287675, 1.573825, -0.194645], [4.149175, 1.287675, 0.194645], [1.573825, 4.435325, -0.194645], [4.435325, 4.149175, 0.194645], [0.286157, 0.0, 1.946496], [2.575343, 2.8615, 1.946496], [1.287675, 1.573825, 4.087636], [4.149175, 1.287675, 3.698347], [1.573825, 4.435325, 4.087636], [4.435325, 4.149175, 3.698347], [-0.286157, 0.0, 5.839487], [3.147657, 2.8615, 5.839487], [0.0, 0.0, 0.0], [2.8615, 2.8615, 0.0], [0.0, 0.0, 3.892991], [2.8615, 2.8615, 3.892991], [2.8615, 0.0, 1.946496], [0.0, 2.8615, 1.946496], [2.8615, 0.0, 5.839487], [0.0, 2.8615, 5.839487]]}, "structure_after_relaxing_A": {"symbols": ["O", "O", "O", "O", "O", "O", "O", "O", "O", "O", "O", "O", "Ti", "Ti", "Ti", "Ti", "Ba", "Sr", "Ba", "Sr"], "cell": [[5.723, 0.0, 0.0], [0.0, 5.723, 0.0], [0.0, 0.0, 7.778715]], "positions": [[1.407959, 1.453545, 7.777305], [4.315486, 1.453945, 0.001843], [1.407514, 4.269055, 7.776872], [4.315041, 4.269455, 0.00141], [0.002291, -8e-06, 1.944679], [2.858784, 2.86177, 1.944679], [1.407959, 1.453545, 3.890767], [4.315486, 1.453945, 3.887514], [1.407514, 4.269055, 3.8912], [4.315041, 4.269455, 3.887947], [5.720709, 8e-06, 5.834036], [2.864216, 2.86123, 5.834036], [-0.0, -0.0, 0.0], [2.8615, 2.8615, 0.0], [-0.0, -0.0, 3.889357], [2.8615, 2.8615, 3.889357], [2.861463, -2.5e-05, 1.944679], [0.00077, 2.861986, 1.944679], [2.861537, 2.5e-05, 5.834036], [-0.00077, 2.861014, 5.834036]]}}, {"material": "SrSnO₃", "is_an_ordered_model_of_an_alloy": false, "strains_along_the_cell_vectors_in_the_plane_percent": [0.0, 0.0], "principal_strains_in_the_plane_percent": [0.0, 0.0], "strain_along_the_growth_percent": -0.06, "mean_bonds_A": {"Sn–O": 2.06}, "mean_B_O_B_angles_degrees": {"in the plane": 158.3, "across the plane": 158.1}, "electronic_permittivity_r2scan": 3.98, "share_of_exact_exchange": 0.251, "orbitals_of_the_edges_r2scan": {"valence": {"O 2p": 0.992, "Sr 4p": 0.006}, "conduction": {"O 2s": 0.236, "O 2p": 0.208, "Sn 5s": 0.456, "Sr 4s": 0.007, "Sr 5s": 0.092}}, "gap_eV": {"r²SCAN": 2.631, "HSE06": 3.542, "dielectric-dependent hybrid": 4.276, "that hybrid with spin–orbit coupling": 4.281}, "structure_before_relaxing_A": {"symbols": ["O", "O", "O", "O", "O", "O", "O", "O", "O", "O", "O", "O", "Sn", "Sn", "Sn", "Sn", "Sr", "Sr", "Sr", "Sr"], "cell": [[5.723, 0.0, 0.0], [0.0, 5.723, 0.0], [0.0, 0.0, 8.094]], "positions": [[1.287675, 1.573825, -0.202339], [4.149175, 1.287675, 0.202339], [1.573825, 4.435325, -0.202339], [4.435325, 4.149175, 0.202339], [0.286166, 0.0, 2.0235], [2.575334, 2.8615, 2.0235], [1.287675, 1.573825, 4.249339], [4.149175, 1.287675, 3.844661], [1.573825, 4.435325, 4.249339], [4.435325, 4.149175, 3.844661], [-0.286166, 0.0, 6.0705], [3.147666, 2.8615, 6.0705], [0.0, 0.0, 0.0], [2.8615, 2.8615, 0.0], [0.0, 0.0, 4.047], [2.8615, 2.8615, 4.047], [2.8615, 0.0, 2.0235], [0.0, 2.8615, 2.0235], [2.8615, 0.0, 6.0705], [0.0, 2.8615, 6.0705]]}, "structure_after_relaxing_A": {"symbols": ["O", "O", "O", "O", "O", "O", "O", "O", "O", "O", "O", "O", "Sn", "Sn", "Sn", "Sn", "Sr", "Sr", "Sr", "Sr"], "cell": [[5.723, 0.0, 0.0], [0.0, 5.723, 0.0], [0.0, 0.0, 8.089537]], "positions": [[1.243903, 1.615774, 7.803698], [4.105403, 1.245726, 0.285839], [1.617597, 4.477274, 7.803698], [4.479097, 4.107226, 0.285839], [0.38416, 0.076092, 2.022384], [2.47734, 2.937592, 2.022384], [1.243903, 1.615774, 4.330608], [4.105403, 1.245726, 3.758929], [1.617597, 4.477274, 4.330608], [4.479097, 4.107226, 3.758929], [5.33884, -0.076092, 6.067153], [3.24566, 2.785408, 6.067153], [0.0, 0.0, -0.0], [2.8615, 2.8615, -0.0], [-0.0, 0.0, 4.044769], [2.8615, 2.8615, 4.044769], [2.892675, -0.151391, 2.022384], [-0.031175, 2.710109, 2.022384], [2.830325, 0.151391, 6.067153], [0.031175, 3.012891, 6.067153]]}}], "superlattice": {"thicknesses_A": {"Ba₀.₅Sr₀.₅TiO₃": 21.4, "SrSnO₃": 26.3}, "atoms_held": [1, 3, 6, 8, 11, 14, 17, 20, 23, 26, 29, 31, 34, 36, 39, 42, 45, 48, 51, 53, 56, 59, 63, 66, 70, 73, 76, 79, 82, 85, 89, 92, 95, 98, 102, 105, 108, 111, 115, 118], "structure_before_relaxing_A": {"symbols": ["O", "O", "O", "O", "O", "O", "O", "O", "O", "O", "O", "O", "O", "O", "O", "O", "O", "O", "O", "O", "O", "O", "O", "O", "O", "O", "O", "O", "O", "O", "O", "O", "O", "Ti", "Ti", "Ti", "Ti", "Ti", "Ti", "Ti", "Ti", "Ti", "Ti", "Ti", "Ba", "Ba", "Ba", "Sr", "Sr", "Sr", "Ba", "Ba", "Sr", "Sr", "Sr", "O", "O", "O", "O", "O", "O", "O", "O", "O", "O", "O", "O", "O", "O", "O", "O", "O", "O", "O", "O", "O", "O", "O", "O", "O", "O", "O", "O", "O", "O", "O", "O", "O", "O", "O", "O", "O", "O", "O", "Sn", "Sn", "Sn", "Sn", "Sn", "Sn", "Sn", "Sn", "Sn", "Sn", "Sn", "Sn", "Sn", "Sr", "Sr", "Sr", "Sr", "Sr", "Sr", "Sr", "Sr", "Sr", "Sr", "Sr", "Sr", "Sr"], "cell": [[5.723, 0.0, 0.0], [0.0, 5.723, 0.0], [0.0, 0.0, 47.682462]], "positions": [[1.407959, 1.453545, 47.681052], [1.407959, 1.453545, 7.777305], [1.407959, 1.453545, 15.55602], [4.315486, 1.453945, 7.780558], [4.315486, 1.453945, 15.559273], [1.407514, 4.269055, 47.680619], [1.407514, 4.269055, 7.776872], [1.407514, 4.269055, 15.555587], [4.315041, 4.269455, 7.780125], [4.315041, 4.269455, 15.55884], [0.002291, 5.722992, 1.944679], [0.002291, 5.722992, 9.723394], [0.002291, 5.722992, 17.502109], [2.858784, 2.86177, 1.944679], [2.858784, 2.86177, 9.723394], [2.858784, 2.86177, 17.502109], [1.407959, 1.453545, 3.890767], [1.407959, 1.453545, 11.669482], [1.407959, 1.453545, 19.448197], [4.315486, 1.453945, 3.887514], [4.315486, 1.453945, 11.666229], [4.315486, 1.453945, 19.444944], [1.407514, 4.269055, 3.8912], [1.407514, 4.269055, 11.669915], [1.407514, 4.269055, 19.44863], [4.315041, 4.269455, 3.887947], [4.315041, 4.269455, 11.666662], [4.315041, 4.269455, 19.445377], [5.720709, 8e-06, 5.834036], [5.720709, 8e-06, 13.612751], [2.864216, 2.86123, 5.834036], [2.864216, 2.86123, 13.612751], [2.864216, 2.86123, 21.391466], [0.0, 0.0, 0.0], [0.0, 0.0, 7.778715], [0.0, 0.0, 15.55743], [2.8615, 2.8615, 7.778715], [2.8615, 2.8615, 15.55743], [0.0, 0.0, 3.889357], [0.0, 0.0, 11.668072], [0.0, 0.0, 19.446787], [2.8615, 2.8615, 3.889357], [2.8615, 2.8615, 11.668072], [2.8615, 2.8615, 19.446787], [2.861463, 5.722975, 1.944679], [2.861463, 5.722975, 9.723394], [2.861463, 5.722975, 17.502109], [0.00077, 2.861986, 1.944679], [0.00077, 2.861986, 9.723394], [0.00077, 2.861986, 17.502109], [2.861537, 2.5e-05, 5.834036], [2.861537, 2.5e-05, 13.612751], [5.72223, 2.861014, 5.834036], [5.72223, 2.861014, 13.612751], [5.72223, 2.861014, 21.391466], [1.243903, 1.615774, 23.128011], [1.243903, 1.615774, 31.217548], [1.243903, 1.615774, 39.307085], [4.105403, 1.245726, 23.699689], [4.105403, 1.245726, 31.789226], [4.105403, 1.245726, 39.878763], [4.105403, 1.245726, 0.285839], [1.617597, 4.477274, 23.128011], [1.617597, 4.477274, 31.217548], [1.617597, 4.477274, 39.307085], [4.479097, 4.107226, 23.699689], [4.479097, 4.107226, 31.789226], [4.479097, 4.107226, 39.878763], [4.479097, 4.107226, 0.285839], [0.38416, 0.076092, 25.436234], [0.38416, 0.076092, 33.525771], [0.38416, 0.076092, 41.615308], [2.47734, 2.937592, 25.436234], [2.47734, 2.937592, 33.525771], [2.47734, 2.937592, 41.615308], [1.243903, 1.615774, 27.744458], [1.243903, 1.615774, 35.833995], [1.243903, 1.615774, 43.923532], [4.105403, 1.245726, 27.172779], [4.105403, 1.245726, 35.262316], [4.105403, 1.245726, 43.351853], [1.617597, 4.477274, 27.744458], [1.617597, 4.477274, 35.833995], [1.617597, 4.477274, 43.923532], [4.479097, 4.107226, 27.172779], [4.479097, 4.107226, 35.262316], [4.479097, 4.107226, 43.351853], [5.33884, 5.646908, 21.391466], [5.33884, 5.646908, 29.481003], [5.33884, 5.646908, 37.57054], [5.33884, 5.646908, 45.660077], [3.24566, 2.785408, 29.481003], [3.24566, 2.785408, 37.57054], [3.24566, 2.785408, 45.660077], [0.0, -0.0, 23.41385], [0.0, -0.0, 31.503387], [0.0, -0.0, 39.592924], [2.8615, 2.8615, 23.41385], [2.8615, 2.8615, 31.503387], [2.8615, 2.8615, 39.592924], [2.8615, 2.8615, -0.0], [0.0, -0.0, 27.458619], [0.0, -0.0, 35.548156], [0.0, -0.0, 43.637693], [2.8615, 2.8615, 27.458619], [2.8615, 2.8615, 35.548156], [2.8615, 2.8615, 43.637693], [2.892675, 5.571609, 25.436234], [2.892675, 5.571609, 33.525771], [2.892675, 5.571609, 41.615308], [5.691825, 2.710109, 25.436234], [5.691825, 2.710109, 33.525771], [5.691825, 2.710109, 41.615308], [2.830325, 0.151391, 21.391466], [2.830325, 0.151391, 29.481003], [2.830325, 0.151391, 37.57054], [2.830325, 0.151391, 45.660077], [0.031175, 3.012891, 29.481003], [0.031175, 3.012891, 37.57054], [0.031175, 3.012891, 45.660077]]}, "structure_after_relaxing_A": {"symbols": ["O", "O", "O", "O", "O", "O", "O", "O", "O", "O", "O", "O", "O", "O", "O", "O", "O", "O", "O", "O", "O", "O", "O", "O", "O", "O", "O", "O", "O", "O", "O", "O", "O", "Ti", "Ti", "Ti", "Ti", "Ti", "Ti", "Ti", "Ti", "Ti", "Ti", "Ti", "Ba", "Ba", "Ba", "Sr", "Sr", "Sr", "Ba", "Ba", "Sr", "Sr", "Sr", "O", "O", "O", "O", "O", "O", "O", "O", "O", "O", "O", "O", "O", "O", "O", "O", "O", "O", "O", "O", "O", "O", "O", "O", "O", "O", "O", "O", "O", "O", "O", "O", "O", "O", "O", "O", "O", "O", "O", "Sn", "Sn", "Sn", "Sn", "Sn", "Sn", "Sn", "Sn", "Sn", "Sn", "Sn", "Sn", "Sn", "Sr", "Sr", "Sr", "Sr", "Sr", "Sr", "Sr", "Sr", "Sr", "Sr", "Sr", "Sr", "Sr"], "cell": [[5.723, 0.0, 0.0], [0.0, 5.723, 0.0], [0.0, 0.0, 47.682462]], "positions": [[1.424914, 1.389956, 47.4764], [1.407959, 1.453545, 7.777305], [1.347403, 1.42565, 15.544999], [4.315486, 1.453945, 7.780558], [4.261482, 1.487553, 15.589902], [1.41065, 4.32158, 47.476856], [1.407514, 4.269055, 7.776872], [1.349531, 4.303103, 15.54229], [4.315041, 4.269455, 7.780125], [4.261573, 4.239586, 15.588135], [0.096463, 5.675873, 1.933771], [0.002291, 5.722992, 9.723394], [0.020988, 5.718858, 17.520252], [2.715741, 2.836342, 1.969555], [2.858784, 2.86177, 9.723394], [2.718777, 2.86664, 17.507923], [1.376, 1.410001, 3.933771], [1.407959, 1.453545, 11.669482], [1.382514, 1.40627, 19.558238], [4.345329, 1.404073, 3.846796], [4.315486, 1.453945, 11.666229], [4.291653, 1.496234, 19.362556], [1.42864, 4.221905, 3.941689], [1.407514, 4.269055, 11.669915], [1.37918, 4.329109, 19.559728], [4.268769, 4.209997, 3.850895], [4.315041, 4.269455, 11.666662], [4.261018, 4.260385, 19.383012], [5.698081, -0.040483, 5.838199], [5.720709, 8e-06, 13.612751], [2.887814, 2.839128, 5.840344], [2.864216, 2.86123, 13.612751], [3.050147, 2.813971, 21.374861], [-0.021753, 0.031866, -0.067986], [0.0, 0.0, 7.778715], [0.142253, 0.002674, 15.567988], [2.8615, 2.8615, 7.778715], [3.007667, 2.864419, 15.571945], [0.009059, 0.163446, 3.871796], [0.0, 0.0, 11.668072], [0.138226, 0.020509, 19.473875], [2.83964, 3.005095, 3.902211], [2.8615, 2.8615, 11.668072], [3.047495, 2.875573, 19.453239], [2.857685, 5.760139, 1.936282], [2.861463, 5.722975, 9.723394], [2.922195, 5.72984, 17.508814], [0.002571, 2.960096, 1.979535], [0.00077, 2.861986, 9.723394], [0.123672, 2.872606, 17.497114], [2.86476, 0.033797, 5.84891], [2.861537, 2.5e-05, 13.612751], [5.709995, 2.928225, 5.866197], [5.72223, 2.861014, 13.612751], [5.770522, 2.929713, 21.330786], [1.190044, 1.65415, 23.191256], [1.243903, 1.615774, 31.217548], [1.241346, 1.614198, 39.309403], [4.066799, 1.197843, 23.623044], [4.105403, 1.245726, 31.789226], [4.101201, 1.237284, 39.877808], [4.392006, 1.445297, 0.083448], [1.662793, 4.516577, 23.161581], [1.617597, 4.477274, 31.217548], [1.620421, 4.475993, 39.307073], [4.510244, 4.060899, 23.606928], [4.479097, 4.107226, 31.789226], [4.483148, 4.097886, 39.877592], [4.349584, 4.32398, 0.068031], [0.351479, 0.056087, 25.43342], [0.38416, 0.076092, 33.525771], [0.371771, 0.063353, 41.614853], [2.503877, 2.935878, 25.434389], [2.47734, 2.937592, 33.525771], [2.487966, 2.930566, 41.607806], [1.23691, 1.616465, 27.728649], [1.243903, 1.615774, 35.833995], [1.215185, 1.631011, 43.892727], [4.096016, 1.23478, 27.171293], [4.105403, 1.245726, 35.262316], [4.083899, 1.206473, 43.387798], [1.619973, 4.477849, 27.736644], [1.617597, 4.477274, 35.833995], [1.643397, 4.488848, 43.900106], [4.483918, 4.095239, 27.176549], [4.479097, 4.107226, 35.262316], [4.496041, 4.077693, 43.398567], [5.463543, 5.702303, 21.368197], [5.339649, 5.646372, 29.480574], [5.33884, 5.646908, 37.57054], [5.457693, 5.694624, 45.686375], [3.242482, 2.781238, 29.480639], [3.24566, 2.785408, 37.57054], [3.184308, 2.797568, 45.629864], [0.01189, -0.014545, 23.405775], [0.0, 0.0, 31.503387], [-0.00128, -0.004501, 39.593019], [2.845655, 2.845953, 23.410648], [2.8615, 2.8615, 31.503387], [2.863136, 2.85738, 39.588442], [2.876164, 2.878218, -0.055104], [-0.006048, -0.004948, 27.457736], [0.0, 0.0, 35.548156], [0.009858, -0.016119, 43.642256], [2.862823, 2.857993, 27.45871], [2.8615, 2.8615, 35.548156], [2.850632, 2.841887, 43.622179], [2.880739, 5.567991, 25.421486], [2.892675, 5.571609, 33.525771], [2.889779, 5.562522, 41.619528], [5.693543, 2.705013, 25.418828], [5.691825, 2.710109, 33.525771], [5.692514, 2.7015, 41.625825], [2.911019, 0.060451, 21.343266], [2.828645, 0.149443, 29.478261], [2.830325, 0.151391, 37.57054], [2.862682, 0.064261, 45.685465], [0.031204, 3.010431, 29.477471], [0.031175, 3.012891, 37.57054], [0.010625, 2.935068, 45.718035]]}}, "run_times": ["r²SCAN relaxation of a strained layer in the DFT code, 4 runs (20 atoms): 19 to 52 s each on 16 vCPUs (AMD EPYC).", "r²SCAN bands and permittivity of a strained layer in the DFT code, 2 runs (20 atoms): 63 to 109 s each on 16 vCPUs (AMD EPYC).", "r²SCAN, HSE06, dielectric-dependent hybrid and spin–orbit levels of a strained layer in the DFT code, 2 runs (20 atoms): 135 to 184 s each on 16 vCPUs (AMD EPYC, Intel Xeon).", "r²SCAN relaxation of the superlattice (120 atoms): 176 s on 16 vCPUs (AMD EPYC)."]}